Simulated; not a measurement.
{"formula": "Mg7SiN6", "space_group": "Ibam", "property": "band gap under pressure", "method": {"name": "r²SCAN, from cells of slightly less and more volume with the shape and atoms relaxed, at 0 K", "program": "dft", "known_error": "In our tests of r²SCAN on nine mostly stiff crystals without moments, the gap's dE/d ln V was on average 1.0 eV from the measured one and its dE/dP 7 meV per GPa, though a soft crystal's error per GPa can be many times that."}, "notes": ["The remaining notes are on the crystal's structure and ground state.", "The gap in r²SCAN is typically 20 to 30% too narrow, by our tests."], "values": {"gap_slope_with_pressure_meV_per_GPa": 37.0, "gap_slope_with_log_volume_eV": -4.71, "least_direct_gap_slope_with_log_volume_eV": -5.13, "hydrostatic_bulk_modulus_GPa": 128}, "structure": {"cell": {"a": 5.448, "b": 10.198, "c": 11.398}, "sites": [["Mg", "4a", 0, 0, 0.25], ["Mg", "8j", 0.2174, 0.0427, 0], ["Mg", "16k", 0.1057, 0.2712, 0.1202], ["Si", "4b", 0.5, 0, 0.25], ["N", "8j", 0.1291, 0.8449, 0], ["N", "16k", 0.1938, 0.3945, 0.3279]], "relaxed_in": "r²SCAN", "starting_structure": "a calculated one from the Alexandria database"}, "ground_state": {"method": "r²SCAN", "program": "dft", "energy_above_hull_meV_per_atom": 83, "band_gap_eV": 2.23, "magnetic_order": "none"}, "notes_on_the_results": {"notes": ["With 2% less and more volume (steps of 0.02 in ln V), and the shape and atoms relaxed, the pressure changes by +2.65 and −2.45 GPa, which is a bulk modulus of 128 GPa. Each 1% of volume changes a by 0.25%, b by 0.24% and c by 0.51%.", "The r²SCAN gap changes by +94 meV when squeezed and by −94 meV when stretched, so dE/d ln V is −4.71 eV and dE/dP is 37.0 meV per GPa.", "The least direct gap changes by +103 meV when squeezed and by −102 meV when stretched, so its dE/d ln V is −5.13 eV and its dE/dP is 40.2 meV per GPa."]}, "run_times": {"this_property": ["r²SCAN relaxation in a fixed cell, 6 runs (28 atoms, 144 k-points): from 13 s (2 steps) to 25 s (4 steps) on 16 vCPUs (AMD EPYC), summing to 1.9 min.", "r²SCAN single point with band energies, 3 runs (28 atoms, 45 k-points): from 8 s (bands at 36 k-points) to 11 s (bands at 48 k-points) on 16 vCPUs (AMD EPYC), summing to 28 s.", "Together these used 38 vCPU-minutes."]}}